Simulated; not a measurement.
{"formula": "SrAu2SnSe4", "space_group": "I222", "property": "piezoelectric response", "method": {"name": "r²SCAN+rVV10, from the Berry phases and stresses of strained cells, the Born charges and the vibrations at Γ, at 0 K, with the response to a field in r²SCAN", "program": "dft", "known_error": "In our tests of r²SCAN on three crystals like wurtzite, d₃₃ was 2 to 20% from the measured one, and a soft crystal's coefficients, or those whose electrons' and atoms' parts largely cancel, can be much further off."}, "notes": ["The coefficients are the independent ones of one domain, in Voigt's notation, with x along a and y in the plane of a and b. e is for a held strain, and d for a free crystal. Both change sign in the inverted crystal.", "The values leave out spin–orbit coupling."], "caution": "Some of these results are doubtful; see the notes after them.", "structure": {"cell": {"a": 6.806, "b": 7.849, "c": 8.288}, "sites": [["Sr", "2a", 0, 0, 0], ["Au", "4h", 0.5, 0.3105, 0], ["Sn", "2d", 0, 0.5, 0], ["Se", "8k", 0.2136, 0.3077, 0.1776]], "relaxed_in": "r²SCAN+rVV10", "starting_structure": "a calculated one, made by putting other elements into a structure from the Materials Project or the Crystallography Open Database and relaxing it with the learned potential PET-OMat"}, "values": {"largest_longitudinal_e_C_per_m2": 0.47, "largest_longitudinal_d_pC_per_N": null, "largest_shear_d_pC_per_N": null, "size_of_hydrostatic_d_pC_per_N": 0.0, "largest_longitudinal_g_mV_m_per_N": 248, "largest_thickness_coupling_k2_percent": 3.7, "largest_shear_thickness_coupling_k2_percent": null, "largest_clamped_film_e31f_C_per_m2": 0.87, "largest_harvesting_figure_GPa": 4.7, "e_C_per_m2": {"e14": 0.4, "e25": 0.06, "e36": 0.76}, "d_pC_per_N": null, "elastic_constants_GPa": {"C11": 69.3, "C12": 17.1, "C13": 31.0, "C22": 47.4, "C23": 21.9, "C33": 32.7, "C44": 3.9, "C55": 16.2, "C66": 7.5}}, "ground_state": {"method": "r²SCAN+rVV10", "program": "dft", "energy_above_hull_meV_per_atom": 54, "magnetic_order": "none"}, "notes_on_the_results": {"notes": ["Strain coefficients, for a free crystal, as calculated but too unsure to count: d₁₄ = 104, d₂₅ = 3.4 and d₃₆ = 100 pC/N.", "The longitudinal e is largest in size along (x, y, z) = (0.58, 0.58, 0.58), at +0.47 C/m². Of that, +0.15 comes from the electrons with the atoms held, and +0.32 from the atoms' shifts, to which the vibration at 28 cm⁻¹ (63% Sr, 23% Se and 14% Au, by kinetic energy) gives +0.18.", "A plate's most nearly longitudinal thickness vibration has a coupling k² of up to 3.7%, with the plate's normal along (x, y, z) = (0.47, 0.68, 0.57). Along it, the static permittivity with the cell held is 14.1, and the stiffness against stretching is 41 GPa. A shear thickness vibration's k² is too unsure to count as a result, since a small error in the forces would change it by more than a quarter.", "In a film that its substrate holds in the plane, the transverse coefficient e₃₁,f, which is the charge on its faces for a stretch in the plane, is up to 0.87 C/m² in size, with the film's normal along (x, y, z) = (0.51, 0.43, 0.75). With that normal, e₃₁,f is −0.87 C/m² for a stretch along (x, y, z) = (−0.54, 0.83, −0.11), against −0.17 for one across that. Of the −0.87, −0.25 comes from the electrons with the atoms held, and −0.62 from the atoms' shifts, to which the vibration at 28 cm⁻¹ (63% Sr, 23% Se and 14% Au, by kinetic energy) gives −0.44. The harvesting figure e₃₁,f²/ε is up to 4.7 GPa, with the normal along (x, y, z) = (0.54, 0.54, 0.65), where e₃₁,f is 0.84 C/m² in size and the film's relative permittivity is 17.0.", "The strain coefficients d are too unsure to count one by one, since together they would change by more than a quarter with C₁₁, C₂₂, … C₆₆ each 1 GPa stiffer and the vibrations stiffer by their likely error. Most of that change comes from the elastic constants. So stiffened, the largest longitudinal d would be 27.9 pC/N and the largest shear coefficient would be 71.9 pC/N. A plate's largest voltage coefficient g is less sensitive, and is 248 mV m/N in size, with the field along (x, y, z) = (0.54, 0.69, 0.48). The crystal isn't polar, so an equal pressure on all sides gives no polarisation.", "Those oversensitive figures came out as follows: the shear k² 27.4%, the largest longitudinal d 40.1 pC/N and the largest shear coefficient 104.2 pC/N.", "The remaining notes are on the crystal's structure and ground state.", "At its size, the gap in r²SCAN+rVV10 is typically 20 to 40% too narrow, by our tests, and can be under half the real one."]}, "run_times": {"this_property": ["r²SCAN+rVV10 finite-difference Γ-point phonons with their ground state, 2 runs (8 atoms): 74 s (108 k-points) and 3.5 min (384 k-points) on 16 vCPUs (AMD EPYC).", "r²SCAN DFPT permittivity and Born charges with their ground state (8 atoms, 108 k-points, further k-points of its own for the field's response): 51 s on 16 vCPUs (AMD EPYC).", "r²SCAN+rVV10 single point with Berry-phase polarisation (8 atoms, 7×7×7 k-mesh): 48 s on 4 vCPUs (AMD EPYC).", "r²SCAN+rVV10 single point with Berry-phase polarisation, 6 runs (8 atoms, 7×7×7 k-mesh): 15 to 22 s each on 16 vCPUs (AMD EPYC), summing to 1.8 min.", "Together these used 2.0 vCPU-hours."]}}